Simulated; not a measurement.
{"step": "Co(acac)3* → Co(acac)2* + acac*", "covered_by": "acac*, 3 in the cell, or 2.0 a nm²", "abbreviations": {"acac": "acetylacetonate, C5H7O2"}, "face": "CoSi₂(111)", "about": "Part of a network of reactions for the thermal atomic layer deposition of CoSi2 on itself. The slab was cut from the crystal at rev-vdW-DF2's lattice (a = 5.349 Å), and is 10.7 Å thick, with its lowest 50% of atoms held and Si outermost. In rev-vdW-DF2 it had the lowest surface energy of 18 endings of 9 low-index faces that aren't polar, each in its smallest cell, at chemical potentials midway between those of the film's equilibria with its two neighbouring solids. In rev-vdW-DF2's tests of this slab with Cl, CO and an adatom, a finer k-mesh than the energies' moved an energy of adsorption by up to 0.02 eV (1.6%), a wider cell (where the site was the same) by 0.01 eV (1.2%), and more held layers by 0.09 eV (7.5%), where the percentages are of those energies' mean size.", "method": "Plane-wave PAW DFT in our DFT code. rev-vdW-DF2 made the structures and vibrations, from starts that learned potentials proposed, and r²SCAN+rVV10, optB88-vdW and RPBE are single points on those structures. optB88-vdW is close kin to rev-vdW-DF2, so their agreement shows little. RPBE has no dispersion, so it binds large fragments too weakly, to the slab and to each other. A star marks what is adsorbed. Energies are electronic, with no zero-point energy unless they say so. PET-MAD ran with D3 dispersion. The slab is Co48Si96, with its lowest 72 atoms held, in a cell of 1.49 nm² by 35 Å, with a dipole correction. Its k-mesh is 2×2 shifted for structures and 3×3 shifted for energies, which are extrapolated from a Gaussian smearing of 0.2 eV. Each energy had a search for lower electronic states. rev-vdW-DF2's also tested for a magnet, and the other methods have spin only where it found one. In a bond or a structure the slab's atoms are marked (s) and the layer's (l), and z is from the slab's highest atom under the layer alone. Atoms count as bonded within 1.22 times the sum of their covalent radii plus 0.1 Å, and hollows of different stacking aren't told apart. Wavenumbers are with the slab held still, so by the reduced mass the stretch of a bond to one of its atoms is too low, by up to about half where that atom is much the lighter. The layer is held still too, so the stretch of a heavy atom's bond to one of its light atoms can be several times too low. The layer's copies are spectators, and whatever the equation names is added to them. Every structure has that same count, which stay whole on the slab but are arranged anew, and its energy is taken against the layer alone, as its own search arranged it, which needn't be the lowest way. What is added can squeeze the spectators into the rest of a small cell, which can cost more than on a wide face at this coverage. Only a metal atom that is added, bare or in a complex, may bond to spectators, and not if one of its ligands is their like. Any other bond to one counts as another species, and so as another step. Whether such a layer would form, or last at a process's temperature, isn't tested here. Each reactant and product is at its lowest found, in a cell of its own with the whole layer. But Co(acac)3* was sought by landing the free molecule, so a lower form may lie behind a barrier. A path may pass through such a form, and the values still count from the given one.", "the_layer_alone_in_rev-vdW-DF2": {"copies_by_their_bonds": {"O to 1 Si (×2)": 3}}, "search": "The learned potential PET-MAD began 64 scans, tried tops in 144 further arrangements of the spectators, and refined the lowest. DFT tried 2 of its lowest paths, and a lower one may exist. Moves between sites, of the spectators too, are taken to be faster than the step.", "known_errors": ["Against 15 barriers of small molecules on Ru, Rh, Ir and NiAl, derived from measurements (three are those of functionals that match molecular beams, one of them RPBE), the mean absolute error was 0.41 eV (46% of the mean size) in rev-vdW-DF2, 0.50 (55%) in r²SCAN+rVV10, 0.35 (39%) in optB88-vdW and 0.16 (18%) in RPBE. On average rev-vdW-DF2 put the 7 from the gas 0.56 eV (77%) too low, the 5 splittings on the surface 0.29 eV (31%) too low and the 3 recombinations 0.28 eV (22%) too high. In rev-vdW-DF2, 29 differences between them of over 0.2 eV (0.87 on average) were 58% off, and 86% had the right sign. So rev-vdW-DF2 missed our pass mark (0.2 eV and 25%, with differences under 50% off and 85% right in sign). RPBE met it. Trends between faces are barely tested. No measured case had a halogen, a precursor or a large ligand, or was on Mo or a silicide.", "In all 26 whole reactions that were checked against tabulated enthalpies (of metal halides, carbonyls and RuO₄), all four methods put the way from the gaseous precursor to the film too far uphill, by a mean 1.6 to 1.9 eV a molecule (47% to 57% of the mean size). Their spread doesn't show this error, and how it's shared among the steps is unknown.", "That check is of clean faces. Among spectators only two values were checked, water's binding among O on Ru and CO's barrier to burning among O on Rh (with 0.44 of a layer, against the measured 0.5), and the mean absolute error was 0.18 eV (20% of the mean size) in rev-vdW-DF2, 0.33 (37%) in r²SCAN+rVV10, 0.18 (21%) in optB88-vdW and 0.27 (30%) in RPBE. These are too few for a pass.", "A lower arrangement may exist. A fragment that is no step's reactant has seldom had such a start.", "Of 161 random states and tops on covered faces, a search twice as long from another seed found one lower by over 0.1 eV for 29 (18%), by 1.12 eV at most, and only a higher one for 25. It found one for 1 of the 2 that had none.", "In 14 random cases with no spin in the narrower cells, VASP's r²SCAN+rVV10 gave the saddles' heights over their two ends within 0.008 eV of this program's on average (1.0% of their mean size), and 0.04 eV at worst."], "outcome": "The top is a saddle that was converged on DFT's forces, with a negative curvature along its mode. DFT relaxations from its two sides gave the structures before and after it. Those could stop at 0.05 eV/Å, so either may be a shelf and no true minimum. It's the highest point of a path of several stages, not all of which DFT followed. The reactants are still whole on both sides of this saddle, so it only changes how they're bound. A further search went on from there towards the products, and its top lies 0.60 eV lower in rev-vdW-DF2, though that is no converged saddle.", "top_above_the_reactants_eV": {"covered": {"rev-vdW-DF2": 1.55, "r²SCAN+rVV10": 1.53, "optB88-vdW": 1.45, "RPBE": 3.57, "range": "2.12 eV, 105% of their mean size (0.10 eV without RPBE)"}, "clean": {"rev-vdW-DF2": 0.71, "r²SCAN+rVV10": 1.0, "optB88-vdW": 0.58, "RPBE": 0.05}}, "top_above_the_free_molecule_eV": {"covered": {"rev-vdW-DF2": 0.63, "r²SCAN+rVV10": 0.53, "optB88-vdW": 0.14, "RPBE": 4.13, "range": "3.99 eV, 294% of their mean size (0.49 eV without RPBE)", "signs": "agree"}, "clean": {"rev-vdW-DF2": -0.22, "r²SCAN+rVV10": -0.28, "optB88-vdW": -0.5, "RPBE": 1.59}}, "rates": {"about": "By transition-state theory, at kT/h over the highest in free energy of the top and the two sides, with no tunnelling, diffusion or count of equivalent paths. Where two fragments meet, a constant is per site, and is to be multiplied by both coverages. The adsorbate's atoms vibrate harmonically on a rigid slab, with imaginary modes and those under 50 cm⁻¹ raised to that, which understates the entropy of what is loosely bound. They leave out the layer's own vibrations and the entropy of its arrangements. The products apart have no energy here, so no rise to them is counted.", "°C": [200, 300, 400], "forward": {"rev-vdW-DF2_zero_point_change_to_the_top_eV": -0.02, "rev-vdW-DF2_prefactor_over_the_top_at_300_°C_per_s": "2.0e+10", "log10_rate_constant_per_s": {"rev-vdW-DF2": [-6.0, -3.2, -1.2], "r²SCAN+rVV10": [-5.8, -3.0, -1.1], "optB88-vdW": [-4.9, -2.3, -0.4], "RPBE": [-27.5, -21.0, -16.3], "range": [22.6, 18.7, 15.9], "range_without_RPBE": [1.1, 0.9, 0.8]}}, "from_the_gas": {"about": "Of an ideal gas that is trapped at every collision, and then either leaves or takes this step, on 15 sites a nm². It assumes a free way to where the path begins, which may be a ready hole in the layer, so the real chance may be orders of magnitude lower.", "collisions_per_site_and_s_at_10_Pa": [4300.0, 3900.0, 3600.0], "log10_chance_per_collision_if_the_way_in_is_free": {"rev-vdW-DF2": [-15.9, -14.6, -13.7], "r²SCAN+rVV10": [-14.9, -13.8, -13.0], "optB88-vdW": [-10.8, -10.4, -10.1], "RPBE": [-53.2, -45.4, -39.9], "range": [42.4, 35.0, 29.8], "range_without_RPBE": [5.1, 4.2, 3.6]}}}, "in_rev-vdW-DF2": {"apart": {"Co(acac)3*": "it lies clear of the slab"}, "along_the_path": {"before": {"eV_against_the_top_on_the_structures_mesh": -1.2, "parting_Co1–O43_Å": 1.89, "bonded": "it lies clear of the slab"}, "top": {"eV_against_the_top_on_the_structures_mesh": 0.0, "parting_Co1–O43_Å": 1.93, "bonded": "O to 1 Si"}, "after": {"eV_against_the_top_on_the_structures_mesh": -0.25, "parting_Co1–O43_Å": 1.94, "bonded": "O to 1 Si"}}, "at_the_top": {"bonds_to_the_slab_Å": {"O35–Si(s)": [2.21]}, "own_bonds_Å": {"C2–C6": 1.51, "Co1–O7": 1.9, "C6–O7": 1.28, "C6–C8": 1.4, "C8–C10": 1.41, "C10–C11": 1.51, "Co1–O15": 1.9, "C10–O15": 1.28, "C16–C20": 1.51, "Co1–O21": 1.92, "C20–O21": 1.28, "C20–C22": 1.4, "C22–C24": 1.41, "C24–C25": 1.5, "Co1–O29": 1.85, "C24–O29": 1.28, "C30–C34": 1.48, "Co1–O35": 2.06, "C34–O35": 1.33, "C34–C36": 1.38, "C36–C38": 1.42, "C38–C39": 1.5, "Co1–O43": 1.93, "C38–O43": 1.28}, "bader_charge_e": -0.41, "bader_charges_e": {"Co1": 1.38, "C2": 0.02, "C6": 0.75, "O7": -1.08, "C8": -0.07, "C10": 0.76, "C11": 0.01, "O15": -1.08, "C16": 0.02, "C20": 0.75, "O21": -1.07, "C22": -0.07, "C24": 0.75, "C25": 0.01, "O29": -1.05, "C30": 0.01, "C34": 0.61, "O35": -1.16, "C36": -0.03, "C38": 0.77, "C39": -0.0, "O43": -1.06}, "work_function_eV": {"the_layer_alone": 3.21, "with_it": 3.04}, "moment_of_the_cell_μB": 0.28, "wavenumbers_cm-1": "111i 38 41 51 57 64 73 82 88 91 99 114 115 126 127 152 164 173 186 190 201 212 217 228 240 257 258 260 264 273 285 291 310 347 366 372 403 418 426 434 446 453 511 537 543 550 609 613 634 648 650 662 677 700 750 752 761 915 920 927 929 933 944 983 998 999 1000 1005 1006 1008 1010 1012 1014 1015 1021 1154 1176 1179 1249 1264 1274 1325 1331 1338 1340 1341 1341 1344 1386 1394 1404 1407 1411 1415 1417 1418 1421 1422 1423 1429 1449 1454 1461 1504 1507 1535 1544 1551 2893 2903 2943 2946 2952 2971 2976 2984 3003 3007 3009 3038 3041 3041 3043 3044 3046 3069 3085 3093 3103", "to_the_nearest_spectators_Å": ["O29–H(l) 2.27", "O35–H(l) 2.37", "H31–C(l) 2.45"], "structure_Å": "Co1 0.00 0.00 4.56; C2 0.13 -3.75 6.41; H3 -0.96 -3.77 6.56; H4 0.37 -4.44 5.59; H5 0.64 -4.09 7.32; C6 0.56 -2.35 6.02; O7 -0.19 -1.79 5.16; C8 1.71 -1.79 6.58; H9 2.26 -2.36 7.33; C10 2.20 -0.51 6.25; C11 3.41 0.04 6.97; H12 4.07 -0.76 7.33; H13 3.08 0.63 7.83; H14 3.97 0.71 6.30; O15 1.68 0.28 5.40; C16 -2.30 0.95 7.93; H17 -1.77 0.32 8.65; H18 -3.38 0.89 8.13; H19 -1.96 1.99 8.09; C20 -1.95 0.52 6.53; O21 -0.70 0.60 6.25; C22 -2.95 0.09 5.66; H23 -3.98 0.06 6.03; C24 -2.74 -0.28 4.31; C25 -3.91 -0.67 3.46; H26 -4.66 0.13 3.44; H27 -3.58 -0.89 2.44; H28 -4.39 -1.57 3.88; O29 -1.62 -0.28 3.70; C30 3.16 -0.85 2.68; H31 4.08 -0.32 2.43; H32 3.23 -1.29 3.69; H33 3.02 -1.68 1.97; C34 2.00 0.07 2.69; O35 0.79 -0.48 2.72; C36 2.16 1.43 2.84; H37 3.14 1.88 2.66; C38 1.13 2.27 3.35; C39 1.26 3.76 3.24; H40 2.32 4.04 3.12; H41 0.83 4.25 4.12; H42 0.74 4.11 2.33; O43 0.09 1.83 3.96; Si(s) 0.06 -0.87 0.67; H(l) -1.96 1.57 2.43; H(l) 1.06 -2.75 3.34; C(l) 6.07 -1.65 3.00"}}, "notes": ["Co(acac)3* is bound differently on the clean face (C to 1 Si; C to 1 Co; O to 1 Si), so the two faces' values are of unlike states.", "On the clean face, the reactants are still whole on both sides of the saddle, so it only changes how they're bound. ", "In RPBE the reactant lies above the free molecule at this structure, so barriers and rates from that state mean little there."], "notes_on_the_results": {"doubts": ["The top, with the layer, moves an atom of the slab by about 0.96 Å, so it doesn't simply lie on the face as that was cut."]}, "run_times": ["a search for a fragment's layers with the learned potential PET-MAD (270 atoms): 12,859 s on 16 vCPUs (AMD EPYC).", "anneals by molecular dynamics, and relaxations with a learned potential, and not DFT (186 atoms): 132 s on one shared H100.", "relaxations with a learned potential, and not DFT (186 atoms): 3 s on one shared H100.", "rev-vdW-DF2 relaxation of a slab in our DFT code, 5 runs (186 atoms): 328 to 810 s each on 16 vCPUs (AMD EPYC, Intel Xeon).", "rev-vdW-DF2 single point on a slab in our DFT code, with a search for lower electronic states, 2 runs (186 atoms): 54 to 1,056 s each on 16 vCPUs (AMD EPYC).", "a search for a fragment's poses with the learned potential PET-MAD (187 atoms): 3,023 s on 16 vCPUs (AMD EPYC).", "a search for a step's saddles with the learned potential PET-MAD, 3 runs (187 to 229 atoms): 7,555 to 14,329 s each on 16 vCPUs (AMD EPYC, Intel Xeon).", "a search for a fragment's poses among spectators with the learned potential PET-MAD (229 atoms): 2,033 s on 16 vCPUs (AMD EPYC).", "rev-vdW-DF2 search for a saddle and its ends in our DFT code, with the learned potential PET-MAD choosing the steps, 2 runs (229 atoms): 3,769 to 8,503 s each on 32 vCPUs (AMD EPYC, Intel Xeon).", "a run of our DFT code that needed more memory (186 atoms): 313 s on 16 vCPUs (AMD EPYC).", "rev-vdW-DF2 single point on a slab in our DFT code, with a search for lower electronic states, 2 runs (186 to 229 atoms): 1,166 to 1,732 s each on 32 vCPUs (Intel Xeon).", "r²SCAN+rVV10 single point on a slab in our DFT code, with a search for lower electronic states (186 atoms): 766 s on 16 vCPUs (Intel Xeon).", "optB88-vdW single point on a slab in our DFT code, with a search for lower electronic states (186 atoms): 116 s on 16 vCPUs (AMD EPYC).", "RPBE single point on a slab in our DFT code, with a search for lower electronic states (186 atoms): 174 s on 16 vCPUs (Intel Xeon).", "r²SCAN+rVV10 single point on a slab in our DFT code, with a search for lower electronic states (229 atoms): 1,125 s on 32 vCPUs (AMD EPYC).", "optB88-vdW single point on a slab in our DFT code, with a search for lower electronic states (229 atoms): 957 s on 32 vCPUs (Intel Xeon).", "RPBE single point on a slab in our DFT code, with a search for lower electronic states (229 atoms): 1,336 s on 32 vCPUs (Intel Xeon).", "rev-vdW-DF2 force constants of an adsorbate by finite differences in our DFT code, 8 runs (229 atoms): 1,145 to 5,576 s each on 32 vCPUs (AMD EPYC, Intel Xeon)."]}